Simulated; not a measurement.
{"material": "amorphous SiO₂/largely crystalline HfO₂ with an oxide layer of 75% Li and 25% Pr", "family": "dipole layers between amorphous silica and largely crystalline hafnia", "design": {"dopant": "Pr", "codopant": "Li", "share": 75}, "added_cations_1e14_per_cm2": {"Li": 5.44, "Pr": 1.81}, "method": "Learned potentials made this structure. NEP89 quenched the two films, and PET-MAD relaxed them, and then, with every mass set to 25 u, melted the middle of the stack at 5000 K, held it at 3200 K for 4.5 ps, cooled it to 1400 K in 9 ps and then to 100 K, and relaxed it. r²SCAN in our DFT code at 500 eV (PAW, Γ point, dipole correction) then relaxed it for up to 12 steps, towards 0.12 eV/Å. Atoms tagged 0 stayed where the potentials put them, and those tagged 2 moved as one body. The undoped stacks' and crystalline oxides' values were calculated beforehand in our DFT code, with the same PAW files. A threshold shift is the vacuum step of a blank, which is the same stack with a layer of HfO₂, less this stack's. The learned potential is poor for open 4f shells, so it melted La in place of Pr, and only the DFT relaxation tells the two apart. There Pr is trivalent, with its 4f electrons held in the core, so their levels are left out of the gap.", "check_against_measurements": "This method missed its check: for six elements, differences between mean shifts were 0.32 V off, where 0.25 was allowed and predicting no change gives 0.44. That supports a large change's direction, and not its size. The other quantities are unchecked. No measured shift was compared for Li. No measured shift was compared for Pr.", "limits": "There is no silicon channel, gate metal or fixed charge, and the layer was put at the interface by hand. The potentials have no explicit long-range electrostatics. PET-MAD's energies favour large dipoles more than r²SCAN's do, so it probably exaggerates differences between layers. The slab's free faces can set its gap. The melt's height is fixed by an assumed volume for each oxide, which the added thickness mostly repeats.", "note": "This is one small glass. Its step scatters from glass to glass by 0.6 to 1.2 V, depending on the layer, so only the mean of many is a prediction. A state's shares are as our DFT code divides it among the atoms, and another division would give other shares.", "caution": "Some of these results are doubtful; see the notes after them.", "zero_of_the_shifts": "The blank only adds HfO₂ to HfO₂, which should shift nothing, yet its vacuum step lies 0.26 ± 0.05 V from that of the stack with no layer, for an unknown cause. So the zero of these shifts is unsure by about that much, and those from the blank were mostly more negative than the measured ones.", "threshold_shift_of_all_cells_V": {"mean": -0.906, "standard_error": 0.068, "cells": 128, "mean_from_the_stack_with_no_layer": -0.641}, "r2SCAN": {"vacuum_step_hafnia_less_silica_eV": -1.971, "slab_gap_eV": 3.488, "highest_filled_state_shares": {"Si": 0.03, "O": 0.94, "Hf": 0.0, "Li": 0.0, "Pr": 0.02}, "lowest_empty_state_shares": {"Si": 0.0, "O": 0.42, "Hf": 0.58, "Li": 0.0, "Pr": 0.0}, "threshold_shift_V": 0.704, "largest_force_left_eV_per_angstrom": 0.089, "dopants": {"Li": {"effective_coordination_number": 2.84, "oxygen_bond_angstrom": 1.981, "share_of_its_oxygens_on_Si": 0.75, "share_of_its_oxygens_on_Hf": 0.62}, "Pr": {"effective_coordination_number": 5.4, "oxygen_bond_angstrom": 2.383, "share_of_its_oxygens_on_Si": 0.58, "share_of_its_oxygens_on_Hf": 0.67}}, "Si_O_Si_bridges": 37, "oxygens_on_one_Si": 22, "O_O_bonds": 0}, "structure_from_the_learned_potentials": {"cell_angstrom": [10.5, 10.5, 28.0], "elements": "Si O Si O O O O O O Si O O Si O O O Si O O O Si O O O Si O O O O O Si O Si Si Si Si Si Si O O O O O Si Si O O O Si O O Si O Si Si O O Si O Si O O O O Si O O O O O Si O O O O Hf O O O O Hf O O Hf O Hf Hf O O O O O Hf O Hf O Hf O Hf Hf Hf O Hf O Hf O Hf O Hf O O Hf O O Hf O Hf O O O O O O Hf Hf Hf Hf O O O O Hf O O O O O O O O O Hf O O Li Li O Pr Li Li O O Pr O Li O O Li", "tags": "11010110011110111000000011111010111100011100100100101001100110111001000112222112122212121111211211121212221122211211221112111221122222221111221211111111111111", "positions_angstrom": [[9.911, 3.584, 12.861], [6.682, 1.717, 12.057], [9.562, 9.841, 6.491], [1.897, 10.347, 12.694], [8.583, 8.67, 5.883], [0.254, 4.864, 12.184], [2.822, 4.708, 13.047], [3.155, 3.699, 8.046], [9.185, 4.072, 5.786], [3.495, 6.879, 10.905], [3.39, 2.372, 11.863], [1.192, 8.631, 9.729], [7.936, 7.395, 9.511], [2.905, 9.26, 7.778], [2.875, 0.238, 9.981], [6.78, 3.875, 10.497], [2.619, 9.267, 9.366], [1.441, 1.63, 7.481], [7.373, 2.01, 5.965], [2.531, 6.176, 7.496], [7.741, 3.559, 6.417], [5.068, 5.57, 7.775], [2.299, 7.861, 5.555], [6.284, 1.317, 8.237], [3.912, 3.467, 12.94], [1.417, 2.81, 9.776], [10.437, 0.219, 10.515], [5.584, 9.729, 10.892], [5.445, 3.973, 12.637], [8.574, 0.166, 7.507], [6.818, 5.379, 16.134], [7.752, 3.458, 8.072], [5.902, 8.368, 11.625], [8.053, 4.198, 9.495], [0.253, 2.598, 15.594], [6.844, 3.313, 12.054], [7.122, 0.737, 6.98], [2.515, 6.272, 5.878], [0.587, 4.054, 7.501], [6.275, 8.725, 13.19], [6.94, 7.462, 10.78], [3.531, 5.555, 9.94], [2.121, 0.061, 5.577], [1.067, 1.28, 5.912], [9.566, 0.006, 15.467], [4.037, 5.784, 5.401], [10.129, 0.573, 5.578], [10.43, 8.528, 12.092], [3.575, 5.255, 8.33], [0.416, 9.106, 7.002], [4.707, 7.201, 11.969], [7.108, 8.424, 6.581], [9.458, 2.652, 16.614], [5.492, 5.781, 6.215], [1.964, 9.177, 6.452], [8.278, 5.816, 9.298], [3.629, 8.125, 9.917], [1.657, 3.068, 8.218], [7.347, 8.009, 8.141], [1.53, 5.676, 12.857], [9.172, 8.367, 9.821], [6.373, 9.893, 6.422], [3.526, 4.353, 17.702], [2.119, 6.811, 11.792], [10.39, 9.094, 10.588], [0.985, 2.749, 5.203], [1.237, 5.369, 5.33], [9.292, 3.458, 10.124], [6.233, 7.219, 5.949], [6.572, 4.59, 5.889], [0.334, 4.105, 5.9], [0.061, 9.14, 15.104], [6.298, 3.826, 16.383], [2.338, 8.185, 20.976], [0.575, 3.252, 22.791], [4.087, 7.071, 21.263], [5.833, 5.665, 20.777], [0.216, 4.49, 18.296], [3.959, 1.732, 19.167], [7.591, 0.445, 22.728], [5.696, 0.659, 18.586], [4.083, 3.256, 22.79], [0.582, 0.442, 22.734], [4.081, 1.82, 21.265], [4.06, 6.825, 19.114], [0.587, 7.068, 21.27], [9.28, 5.99, 18.381], [7.579, 3.254, 22.787], [6.122, 6.143, 17.442], [9.543, 10.359, 17.117], [7.467, 1.839, 19.072], [8.139, 0.342, 14.877], [9.329, 4.404, 22.364], [3.192, 8.234, 14.259], [5.639, 7.984, 18.204], [2.325, 0.408, 20.779], [9.443, 2.906, 18.55], [0.157, 1.124, 14.977], [2.275, 5.807, 18.546], [2.329, 4.403, 22.365], [2.151, 0.461, 18.725], [5.831, 2.936, 20.97], [9.008, 9.22, 18.732], [4.08, 5.695, 22.731], [0.577, 1.818, 21.262], [4.093, 8.503, 22.791], [0.965, 8.653, 16.99], [0.731, 9.481, 18.876], [5.832, 4.405, 22.359], [7.587, 8.504, 22.789], [5.838, 8.188, 20.968], [1.59, 1.271, 11.365], [0.565, 6.8, 19.228], [9.33, 5.664, 20.784], [1.329, 8.658, 13.512], [9.588, 7.841, 17.429], [9.34, 9.656, 22.36], [9.34, 8.186, 20.976], [6.11, 6.047, 14.839], [10.352, 3.754, 14.472], [4.972, 1.339, 16.813], [0.592, 8.501, 22.797], [4.383, 9.619, 18.57], [5.079, 7.718, 14.454], [3.738, 2.868, 16.341], [7.582, 1.82, 21.258], [5.84, 9.653, 22.36], [7.034, 9.617, 18.343], [1.731, 2.749, 16.25], [5.834, 0.411, 20.777], [7.578, 5.697, 22.736], [7.587, 7.071, 21.264], [4.084, 0.445, 22.733], [2.328, 2.932, 20.979], [9.336, 0.411, 20.773], [2.323, 5.66, 20.781], [0.641, 1.77, 19.114], [8.1, 4.39, 18.79], [2.244, 10.225, 16.886], [8.435, 5.612, 16.341], [0.581, 5.693, 22.741], [2.338, 9.654, 22.365], [7.763, 7.358, 19.169], [9.329, 2.938, 20.971], [9.895, 5.7, 15.043], [7.495, 2.142, 15.729], [8.271, 3.755, 12.818], [5.171, 1.284, 10.163], [4.061, 9.931, 16.478], [9.519, 1.647, 9.683], [5.294, 8.458, 16.278], [0.134, 2.282, 12.325], [5.763, 4.252, 18.769], [3.976, 2.903, 14.453], [0.358, 4.224, 10.375], [0.926, 6.54, 14.058], [2.056, 7.034, 17.036], [7.149, 0.176, 13.268]]}, "structure_after_r2SCAN": {"cell_angstrom": [10.5, 10.5, 28.0], "elements": "Si O Si O O O O O O Si O O Si O O O Si O O O Si O O O Si O O O O O Si O Si Si Si Si Si Si O O O O O Si Si O O O Si O O Si O Si Si O O Si O Si O O O O Si O O O O O Si O O O O Hf O O O O Hf O O Hf O Hf Hf O O O O O Hf O Hf O Hf O Hf Hf Hf O Hf O Hf O Hf O Hf O O Hf O O Hf O Hf O O O O O O Hf Hf Hf Hf O O O O Hf O O O O O O O O O Hf O O Li Li O Pr Li Li O O Pr O Li O O Li", "tags": "11010110011110111000000011111010111100011100100100101001100110111001000112222112122212121111211211121212221122211211221112111221122222221111221211111111111111", "positions_angstrom": [[9.93, 3.616, 12.753], [6.741, 1.78, 11.944], [9.562, 9.841, 6.491], [1.889, 10.367, 12.658], [8.583, 8.67, 5.883], [0.297, 4.885, 12.086], [2.859, 4.745, 12.942], [3.155, 3.699, 8.046], [9.185, 4.072, 5.786], [3.555, 6.896, 10.883], [3.438, 2.393, 11.769], [1.272, 8.616, 9.75], [8.018, 7.397, 9.467], [2.905, 9.26, 7.778], [2.942, 0.235, 9.98], [6.789, 4.01, 10.466], [2.682, 9.263, 9.362], [1.441, 1.63, 7.481], [7.373, 2.01, 5.965], [2.531, 6.176, 7.496], [7.741, 3.559, 6.417], [5.068, 5.57, 7.775], [2.299, 7.861, 5.555], [6.284, 1.317, 8.237], [3.926, 3.49, 12.861], [1.401, 2.835, 9.772], [10.494, 0.225, 10.452], [5.745, 9.696, 10.916], [5.47, 3.975, 12.624], [8.574, 0.166, 7.507], [6.685, 5.33, 16.058], [7.752, 3.458, 8.072], [6.028, 8.312, 11.618], [8.076, 4.234, 9.465], [0.16, 2.582, 15.487], [6.87, 3.379, 11.987], [7.122, 0.737, 6.98], [2.515, 6.272, 5.878], [0.587, 4.054, 7.501], [6.367, 8.652, 13.19], [7.087, 7.424, 10.789], [3.54, 5.56, 9.938], [2.121, 0.061, 5.577], [1.067, 1.28, 5.912], [9.479, -0.015, 15.351], [4.037, 5.784, 5.401], [10.129, 0.573, 5.578], [10.42, 8.541, 12.04], [3.575, 5.255, 8.33], [0.416, 9.106, 7.002], [4.793, 7.171, 11.929], [7.108, 8.424, 6.581], [9.331, 2.651, 16.462], [5.492, 5.781, 6.215], [1.964, 9.177, 6.452], [8.38, 5.829, 9.22], [3.72, 8.145, 9.903], [1.657, 3.068, 8.218], [7.347, 8.009, 8.141], [1.558, 5.706, 12.782], [9.255, 8.385, 9.707], [6.373, 9.893, 6.422], [3.416, 4.335, 17.604], [2.17, 6.877, 11.767], [10.438, 9.1, 10.532], [0.985, 2.749, 5.203], [1.237, 5.369, 5.33], [9.286, 3.478, 10.145], [6.233, 7.219, 5.949], [6.572, 4.59, 5.889], [0.334, 4.105, 5.9], [-0.019, 9.119, 15.028], [6.176, 3.772, 16.3], [2.16, 8.167, 20.834], [0.397, 3.234, 22.649], [3.908, 7.053, 21.12], [5.654, 5.647, 20.635], [0.05, 4.47, 18.179], [3.812, 1.742, 19.032], [7.413, 0.427, 22.586], [5.522, 0.613, 18.439], [3.904, 3.238, 22.647], [0.403, 0.425, 22.592], [3.902, 1.802, 21.122], [3.878, 6.822, 18.984], [0.408, 7.051, 21.127], [9.124, 5.974, 18.248], [7.4, 3.236, 22.645], [5.982, 6.086, 17.363], [9.382, 10.371, 17.004], [7.254, 1.856, 18.93], [8.07, 0.328, 14.721], [9.151, 4.386, 22.222], [3.194, 8.26, 14.182], [5.524, 7.935, 18.117], [2.147, 0.39, 20.637], [9.287, 2.89, 18.403], [0.072, 1.106, 14.873], [2.149, 5.77, 18.409], [2.15, 4.385, 22.222], [1.982, 0.45, 18.572], [5.652, 2.918, 20.827], [8.854, 9.231, 18.599], [3.901, 5.677, 22.588], [0.398, 1.8, 21.12], [3.915, 8.486, 22.649], [0.819, 8.578, 16.916], [0.569, 9.479, 18.766], [5.654, 4.387, 22.216], [7.408, 8.486, 22.647], [5.659, 8.17, 20.825], [1.613, 1.291, 11.321], [0.419, 6.805, 19.074], [9.152, 5.646, 20.641], [1.324, 8.674, 13.449], [9.415, 7.842, 17.307], [9.162, 9.638, 22.218], [9.162, 8.168, 20.834], [5.987, 5.984, 14.755], [10.354, 3.772, 14.378], [4.792, 1.27, 16.674], [0.413, 8.483, 22.654], [4.229, 9.582, 18.462], [5.068, 7.702, 14.373], [3.629, 2.844, 16.237], [7.404, 1.802, 21.116], [5.661, 9.635, 22.217], [6.884, 9.605, 18.255], [1.621, 2.694, 16.194], [5.656, 0.394, 20.635], [7.4, 5.679, 22.594], [7.408, 7.053, 21.121], [3.905, 0.427, 22.59], [2.15, 2.914, 20.837], [9.157, 0.393, 20.63], [2.145, 5.642, 20.639], [0.463, 1.756, 18.986], [7.954, 4.378, 18.67], [2.094, 10.142, 16.776], [8.304, 5.587, 16.236], [0.402, 5.675, 22.599], [2.16, 9.636, 22.222], [7.6, 7.34, 19.04], [9.151, 2.92, 20.829], [9.814, 5.71, 14.911], [7.408, 2.116, 15.579], [8.29, 3.813, 12.76], [5.205, 1.225, 10.179], [3.908, 9.846, 16.329], [9.497, 1.66, 9.744], [5.243, 8.425, 16.204], [0.147, 2.289, 12.272], [5.641, 4.157, 18.658], [3.886, 2.886, 14.358], [0.352, 4.316, 10.252], [0.927, 6.541, 13.988], [1.901, 6.955, 16.881], [7.132, 0.18, 13.096]]}, "notes_on_the_results": {"known_limit": "Where our DFT code holds a lanthanide's 4f shell in the core, it uses pslibrary's PAW files with an added f projector. That projector was set by agreement with VASP, so a repeat in VASP isn't wholly independent. "}, "run_times": ["melt and quench of 2 cells with the learned potential PET-MAD, 64 runs (158 atoms): 2,025 to 6,160 s each on 4 vCPUs (AMD EPYC, Intel Xeon).", "r²SCAN relaxation in our DFT code, 128 runs (158 atoms): 114 to 981 s each on 16 vCPUs (AMD EPYC, Intel Xeon).", "HSE06 single point in our DFT code, 4 runs (158 atoms): 711 to 928 s each on 16 vCPUs (Intel Xeon)."]}